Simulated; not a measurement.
{"formula": "Sc3Co2Pd", "space_group": "P4/mmm", "property": "magnetic ground state among collinear orders", "method": {"name": "r²SCAN", "program": "dft", "known_error": "On metals of V to Ni other than oxides and halides in our tests, it told rightly whether a magnet has a net moment or is an antiferromagnet in 82 of 96, made strong magnets' net moments 14% too large on average, and gave moments to 13 of 22 that have no magnetic order. Its competing phases and elements may have used any of our builds. Put on one zero, their energies agreed within 0.13 meV per atom in nine of ten, but about one magnetic run in fifty ended in another state."}, "notes": ["The moments are spins alone, and a site's is that within a sphere whose radius is about 0.4 of its atom's shortest bond.", "A label such as Sc1 counts that element's sites, in the structure's order.", "The polarisation is averaged over about 0.1 eV.", "Moments that are too large can reverse the polarisation's sign, as they do in iron.", "In our tests r²SCAN made most magnetic metals' net moments too large, a few by over half. A weak moment can be several times too large, and even a large one may not be real."], "caution": "Some of these results are doubtful; see the notes after them.", "values": {"magnetic_order": "ferromagnetic", "kind_of_order_is_decided_in_this_method": true, "net_moment_μB_per_formula_unit": 0.96, "magnetisation_T": 0.11, "site_moments_μB": {"Sc1": -0.33, "Sc2": -0.21, "Co": 1.3, "Pd": 0.03}, "spin_polarisation_at_fermi_level_percent": 52, "list_of_orders": [{"order": "parallel spins", "energy_meV_per_magnetic_atom": 0}, {"order": "spins opposed in none of the Co–Co pairs at 3.19 Å, none at 4.52 Å and all at 6.41 Å", "energy_meV_per_magnetic_atom": 47}, {"order": "spins opposed in 1/5 of the Co–Co pairs at 3.19 Å, half at 4.52 Å and none at 6.41 Å", "energy_meV_per_magnetic_atom": 63}, {"order": "spins opposed in 1/5 of the Co–Co pairs at 3.19 Å, 3/8 at 4.52 Å and none at 6.41 Å", "energy_meV_per_magnetic_atom": 64}, {"order": "spins opposed in all of the Co–Co pairs at 3.19 Å, none at 4.52 Å and none at 6.41 Å", "energy_meV_per_magnetic_atom": 216}]}, "structure": {"cell": {"a": 3.195, "c": 9.598}, "sites": [["Sc", "1a", 0, 0, 0], ["Sc", "2g", 0, 0, 0.321], ["Co", "2h", 0.5, 0.5, 0.1663], ["Pd", "1d", 0.5, 0.5, 0.5]], "relaxed_in": "r²SCAN", "starting_structure": "a calculated one from the Alexandria database"}, "ground_state": {"method": "r²SCAN", "program": "dft", "energy_above_hull_meV_per_atom": 0}, "notes_on_the_results": {"notes": ["By their coarse meshes of k-points, the list's energies can be several meV off.", "The opposed moments on Sc are too small to count in the order's name, and over 0.5 μB they would make it ferrimagnetic.", "This is the lowest state found from 15 collinear starts. The list's distances and energies, per Co, are from rougher runs with fewer k-points, on the structure relaxed from parallel spins. With the two compared states relaxed and with the full k-points, the best other state lies 48 meV per Co higher. The list leaves out further states, from +68 up."]}}